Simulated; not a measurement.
{"formula": "Y4AsTe2Se", "space_group": "P2/m", "property": "relaxed structure and formation energy", "method": {"name": "r²SCAN+rVV10", "program": "dft"}, "notes": ["A learned potential took the relaxation's first steps, and DFT finished it. No distortion of lower symmetry was looked for, except any that an order of spins or orbitals brings, so the crystal may be unstable against one.", "The values with spin–orbit coupling rest on a further run, with no atom moved. All the others leave it out.", "The hull is built from a list of measured and predicted phases of these elements, in the same method. Most of those were relaxed by a learned potential and then loosely by DFT, which in a few left the potential's cell as it was.", "In our tests the cohesive energies of 22 transition metals missed by 0.4 eV per atom on average, and a compound carries its elements' errors in proportion.", "The states at the Fermi level are averaged over about 0.1 eV.", "A label such as Y1 counts that element's sites, in the structure's order.", "Our list of phases has no other structure of this formula, so none was compared."], "structure": {"cell": {"a": 7.226, "b": 4.181, "c": 7.419, "beta": 109.01}, "sites": [["Y", "2m", 0.255, 0, 0.7829], ["Y", "2n", 0.2332, 0.5, 0.216], ["As", "1a", 0, 0, 0], ["Te", "1f", 0, 0.5, 0.5], ["Te", "1g", 0.5, 0, 0.5], ["Se", "1e", 0.5, 0.5, 0]], "relaxed_in": "r²SCAN+rVV10", "before_relaxation": {"source": "a calculated one from the Alexandria database", "space_group": "P2/m", "cell": {"a": 7.26, "b": 4.2, "c": 7.48, "beta": 108.92}, "sites": [["Y", "2m", 0.2563, 0, 0.7839], ["Y", "2n", 0.2333, 0.5, 0.2157], ["As", "1a", 0, 0, 0], ["Te", "1f", 0, 0.5, 0.5], ["Te", "1g", 0.5, 0, 0.5], ["Se", "1e", 0.5, 0.5, 0]]}}, "values": {"formation_energy_eV_per_atom": -1.8, "energy_above_hull_meV_per_atom": 18, "cohesive_energy_eV_per_atom": 5.32, "band_gap_eV": 0.0, "states_at_fermi_level_per_eV_per_atom": 0.37, "unenhanced_sommerfeld_coefficient_mJ_per_K2_per_mol_of_atoms": 0.87, "density_g_per_cm3": 5.99, "volume_Å3_per_atom": 26.49, "magnetic_order": "none", "formation_energy_with_spin_orbit_eV_per_atom": -1.796, "band_gap_with_spin_orbit_eV": 0.0, "states_at_fermi_level_with_spin_orbit_per_eV_per_atom": 0.37, "dimensions_of_bonding": 3, "is_polar": false, "nearest_neighbours_Å": {"Y–As": 2.81, "Y–Se": 2.87, "Y–Te": 3.1}, "neighbours": {"Y1": "1 As at 2.81 Å, 2 Se at 2.87 Å and 3 Te (2 at 3.11 and 1 at 3.16 Å) [YAsSe₂Te₃ octahedron, angles 84 to 94°]", "Y2": "2 As at 2.83 Å, 1 Se at 2.88 Å and 3 Te (1 at 3.10 and 2 at 3.14 Å) [YAs₂SeTe₃ octahedron, angles 83 to 95°]", "As": "6 Y (2 at 2.81 and 4 at 2.83 Å)", "Te1": "6 Y (2 at 3.10 and 4 at 3.11 Å)", "Te2": "6 Y (4 at 3.14 and 2 at 3.16 Å)", "Se": "6 Y (4 at 2.87 and 2 at 2.88 Å)"}, "shortest_distances_of_other_pairs_Å": {"Y–Y": 3.82}, "lowest_mixture_of_other_formulas": [{"formula": "Y2AsTe", "space_group": "P6_3/mmc", "share_of_atoms": 0.5, "formation_energy_eV_per_atom": -1.787, "structure_is_by_analogy": true}, {"formula": "Y2TeSe", "space_group": "P6_3/mmc", "share_of_atoms": 0.5, "formation_energy_eV_per_atom": -1.85, "structure_is_by_analogy": true}], "energy_above_that_mixture_meV_per_atom": 18}, "notes_on_the_results": {"notes": ["Through its 1 As, 3 Te and 2 Se, Y1 shares edges with 12 Y, and corners with 6 Y (Y–As/Se/Te–Y 180°). Through its 2 As, 3 Te and 1 Se, Y2 shares edges with 12 Y, and corners with 6 Y (Y–As/Se/Te–Y 180°).", "The formation energy is relative to hcp Y (ferromagnetic in r²SCAN+rVV10, unlike the real metal; the moments lower that metal by about 40 meV per Y atom), grey As, trigonal Te and trigonal Se.", "No lower state came from starting with parallel spins."], "on_the_method": {"known_error": "On compounds with a large volume per atom in our tests, it missed measured formation enthalpies by 0.06 eV per atom and volumes by 1.7% on average. Its competing phases and elements may have used any of our builds. Put on one zero, their energies agreed within 0.13 meV per atom in nine of ten, but about one magnetic run in fifty ended in another state."}}, "run_times": {"relaxation_and_ground_state": ["The learned potential PET-MAD, first guess at the structure, which DFT may not use (8 atoms): 13 s on 4 vCPUs (AMD EPYC).", "r²SCAN+rVV10 single point, 2 runs (8 atoms): 12 s (48 k-points, spin-polarised) and 12 s (144 k-points, light settings) on 4 vCPUs (AMD EPYC).", "r²SCAN+rVV10 single point, 3 runs (8 atoms): from 7 s to 10 s (both of those: 144 k-points, spin-polarised, light settings) on 16 vCPUs (AMD EPYC), summing to 26 s.", "r²SCAN+rVV10 relaxation (8 atoms, 200 k-points, 5 steps): 12 s on 16 vCPUs (AMD EPYC).", "r²SCAN+rVV10 single point with band energies (8 atoms, 240 k-points, bands at 299 k-points): 13 s on 16 vCPUs (AMD EPYC).", "r²SCAN+rVV10 single point with density of states (8 atoms, 96 k-points, 768-point k-mesh for the density of states): 9 s on 16 vCPUs (AMD EPYC).", "r²SCAN+rVV10+SOC single point with density of states (8 atoms, 96 k-points, 768-point k-mesh for the density of states): 29 s on 16 vCPUs (AMD EPYC).", "Together these used 26 vCPU-minutes."]}}